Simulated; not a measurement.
{"material": "amorphous Si₀.₇Hf₀.₃O₂ on InSb", "family": "amorphous insulators on silicon, germanium and other cubic channels", "design": {"channel": "InSb", "host": "Si", "guest": "Hf", "share": 0.3, "nitrogen": 0}, "what": "one cell of amorphous Si₀.₇Hf₀.₃O₂", "formula": "Hf11O74Si26", "method": "Quenched from the melt with the learned potential PET-MAD, which also gave the vibrations, and relaxed with its cell in r²SCAN (our DFT code). The gap with vibrations is from one snapshot, so its difference from the gap at rest is noisy. A gap is at Γ. It passes over one filled level for every 20 anions, and up to as many empty ones that are spread over fewer than ten atoms. The optical permittivity is from r²SCAN in VASP.", "check_against_measurements": {"summary": "This method failed its check, against internal photoemission from one group on 12 channels and photoemission from seven groups on silicon. Between channels, a change in the insulator's conduction edge over the channel's valence edge was 0.68 eV off (root mean square), where 0.5 was allowed and predicting no change gives 0.70. A change of insulator was 0.69 eV off for electrons, against 0.64, and 0.87 for holes, against 0.92. Without silica, both were about twice as far off as predicting no change. Against internal photoemission, the conduction edges of insulators other than silica lay 0.5 eV too low on silicon, on average, and 0.5 eV too high on germanium. Barriers for holes were 0.7 eV too high on average, and Al₂O₃'s and HfO₂'s on silicon 0.9 to 2.3 eV too high. Nine of the alloy channels weren't compared, SiGe among them. The channel's gap, which the barrier for electrons subtracts, is unchecked, as are the density, the permittivity and the bonds.", "properties": {}}, "caveats": ["By our own rule, a cell is partly crystallised if its cations' strongest Bragg peak is over half a perfect crystal's. Glassy ones have 0.15 to 0.4 of it, and some lie between.", "The hybrid's gaps of these glasses can miss those of real films by about 2 eV either way. Silica's is 9.9 eV against a measured 8.9 (Afanas'ev and Stesmans, 2000)."], "quench_ps": 13.8, "partly_crystallised": false, "density_g_cm3": 3.589, "optical_permittivity_zz": 2.383, "gap_ev": {"r2scan": 5.338, "hse06": 6.485, "dielectric_dependent_pbe0": 8.958, "dielectric_dependent_pbe0_with_vibrations": 8.832}, "cations": {"Hf": {"anions_around": 5.0, "median_bond_angstrom": 1.978}, "Si": {"anions_around": 4.0, "median_bond_angstrom": 1.617}}, "largest_force_left_ev_angstrom": 0.032, "structure_from_learned_potential": {"lattice_angstrom": [[12.159, 0.0, 0.0], [0.0, 12.159, 0.0], [0.0, 0.0, 12.159]], "sites_fractional": [["Si", 0.1137, 0.7872, 0.8956], ["O", 0.6716, 0.2687, 0.0517], ["O", 0.9274, 0.2919, 0.7727], ["Si", 0.0683, 0.0177, 0.4469], ["Si", 0.375, 0.7142, 0.6164], ["Si", 0.9701, 0.4032, 0.5059], ["O", 0.5534, 0.2569, 0.4718], ["Si", 0.1779, 0.0532, 0.1461], ["Si", 0.2619, 0.6168, 0.2498], ["O", 0.1597, 0.5317, 0.2546], ["Hf", 0.6393, 0.765, 0.3835], ["O", 0.0544, 0.0946, 0.1723], ["O", 0.6557, 0.6343, 0.8285], ["Hf", 0.9071, 0.1186, 0.1121], ["Si", 0.7823, 0.3404, 0.074], ["Hf", 0.4986, 0.6254, 0.8092], ["O", 0.1366, 0.1195, 0.394], ["O", 0.1816, 0.922, 0.1858], ["Si", 0.4303, 0.5698, 0.4335], ["O", 0.6381, 0.3256, 0.7009], ["O", 0.1367, 0.9081, 0.8485], ["O", 0.9949, 0.7916, 0.9588], ["O", 0.431, 0.3176, 0.6387], ["Si", 0.9558, 0.2996, 0.9043], ["O", 0.9441, 0.7473, 0.5575], ["O", 0.299, 0.2806, 0.9199], ["Hf", 0.0237, 0.1752, 0.6565], ["O", 0.8107, 0.0498, 0.9987], ["O", 0.3385, 0.9054, 0.3337], ["O", 0.4955, 0.714, 0.6705], ["O", 0.2538, 0.5288, 0.9575], ["O", 0.9391, 0.0073, 0.4162], ["O", 0.6491, 0.895, 0.277], ["O", 0.4962, 0.2613, 0.8444], ["Si", 0.4163, 0.2272, 0.9452], ["Si", 0.5712, 0.2297, 0.1269], ["O", 0.7568, 0.712, 0.6518], ["O", 0.3532, 0.6153, 0.5312], ["O", 0.8673, 0.6694, 0.8342], ["O", 0.0372, 0.6392, 0.3981], ["Si", 0.0393, 0.5367, 0.3117], ["O", 0.3391, 0.2836, 0.4401], ["O", 0.0432, 0.308, 0.5628], ["O", 0.3457, 0.037, 0.4968], ["Si", 0.2087, 0.865, 0.3008], ["Si", 0.7383, 0.979, 0.9163], ["O", 0.7904, 0.8574, 0.9025], ["O", 0.5652, 0.0916, 0.1287], ["O", 0.4285, 0.0926, 0.9566], ["O", 0.0575, 0.3817, 0.9227], ["Hf", 0.8059, 0.6002, 0.1682], ["O", 0.8404, 0.9209, 0.6455], ["O", 0.7634, 0.8357, 0.4692], ["Hf", 0.5017, 0.9647, 0.258], ["O", 0.073, 0.0423, 0.5769], ["O", 0.8477, 0.1475, 0.636], ["Si", 0.8284, 0.8037, 0.5869], ["O", 0.9509, 0.5611, 0.2172], ["O", 0.7903, 0.5004, 0.7199], ["O", 0.4817, 0.4684, 0.7807], ["O", 0.844, 0.3518, 0.956], ["O", 0.9881, 0.1808, 0.9603], ["O", 0.8318, 0.0192, 0.2158], ["Si", 0.8687, 0.7554, 0.9361], ["O", 0.9603, 0.0485, 0.7776], ["O", 0.1368, 0.6606, 0.5935], ["O", 0.7476, 0.4589, 0.1206], ["O", 0.4611, 0.2714, 0.0657], ["O", 0.3144, 0.6364, 0.131], ["Si", 0.7681, 0.6257, 0.757], ["Si", 0.2988, 0.6473, 0.9996], ["Si", 0.8433, 0.037, 0.7125], ["Si", 0.4449, 0.3278, 0.5068], ["O", 0.685, 0.1102, 0.3847], ["O", 0.1882, 0.4964, 0.736], ["Hf", 0.2941, 0.1417, 0.3783], ["Si", 0.3855, 0.916, 0.4669], ["O", 0.1324, 0.9051, 0.4023], ["Hf", 0.7899, 0.99, 0.3602], ["O", 0.5116, 0.8932, 0.4266], ["Hf", 0.0988, 0.0649, 0.8799], ["O", 0.2106, 0.7449, 0.9777], ["O", 0.2762, 0.1133, 0.2157], ["O", 0.7388, 0.0364, 0.7949], ["Hf", 0.7951, 0.3443, 0.6782], ["O", 0.8426, 0.3663, 0.5261], ["O", 0.3594, 0.5649, 0.3226], ["Si", 0.0223, 0.6433, 0.5297], ["O", 0.5309, 0.6541, 0.4197], ["O", 0.1389, 0.1783, 0.7729], ["O", 0.456, 0.9236, 0.1066], ["O", 0.2184, 0.7342, 0.2964], ["O", 0.6092, 0.9668, 0.9521], ["O", 0.8599, 0.2677, 0.1531], ["O", 0.474, 0.1098, 0.3323], ["Si", 0.5813, 0.1886, 0.3638], ["O", 0.0075, 0.4253, 0.3787], ["O", 0.5905, 0.2654, 0.2536], ["O", 0.3439, 0.8286, 0.5558], ["Si", 0.5136, 0.3441, 0.7418], ["Si", 0.5107, 0.0143, 0.0254], ["Hf", 0.2053, 0.4061, 0.8715], ["O", 0.8201, 0.6998, 0.0461], ["O", 0.1906, 0.0626, 0.0149], ["O", 0.1022, 0.6908, 0.8031], ["O", 0.7226, 0.6711, 0.2857], ["O", 0.4744, 0.4511, 0.4687], ["O", 0.416, 0.6701, 0.9407], ["O", 0.9778, 0.5235, 0.5676], ["O", 0.3012, 0.6833, 0.7245], ["Si", 0.1779, 0.6267, 0.7156]]}, "structure_after_r2scan": {"lattice_angstrom": [[12.314, 0.36, 0.017], [0.36, 11.809, 0.199], [0.017, 0.199, 12.35]], "sites_fractional": [["Si", 0.1077, 0.7749, 0.8987], ["O", 0.662, 0.2877, 0.0491], ["O", 0.9157, 0.292, 0.7804], ["Si", 0.0695, 0.032, 0.4411], ["Si", 0.3743, 0.7181, 0.6115], ["Si", 0.9654, 0.4112, 0.5086], ["O", 0.5528, 0.2533, 0.4609], ["Si", 0.1819, 0.0589, 0.1443], ["Si", 0.2674, 0.6091, 0.252], ["O", 0.1665, 0.5281, 0.2681], ["Hf", 0.6475, 0.7647, 0.3949], ["O", 0.0555, 0.0916, 0.1713], ["O", 0.6476, 0.6375, 0.8262], ["Hf", 0.9055, 0.1014, 0.1165], ["Si", 0.7756, 0.3404, 0.0832], ["Hf", 0.4944, 0.6188, 0.8046], ["O", 0.1333, 0.1395, 0.3929], ["O", 0.1997, 0.9235, 0.1823], ["Si", 0.4367, 0.5753, 0.4289], ["O", 0.6401, 0.3139, 0.6916], ["O", 0.1256, 0.9036, 0.863], ["O", 0.991, 0.7674, 0.9596], ["O", 0.4355, 0.3052, 0.6338], ["Si", 0.9458, 0.3005, 0.9083], ["O", 0.9469, 0.7596, 0.5621], ["O", 0.2994, 0.2704, 0.9019], ["Hf", 0.0251, 0.1708, 0.6603], ["O", 0.8119, 0.0388, 0.0055], ["O", 0.344, 0.9017, 0.3381], ["O", 0.4935, 0.7085, 0.6638], ["O", 0.2474, 0.5099, 0.9627], ["O", 0.9401, 0.0276, 0.4146], ["O", 0.6495, 0.8919, 0.2847], ["O", 0.5009, 0.2487, 0.8369], ["Si", 0.418, 0.2216, 0.9348], ["Si", 0.5631, 0.2391, 0.117], ["O", 0.7604, 0.7189, 0.658], ["O", 0.3543, 0.6339, 0.5153], ["O", 0.8595, 0.6509, 0.8428], ["O", 0.0374, 0.6492, 0.3993], ["Si", 0.0446, 0.5433, 0.3172], ["O", 0.3412, 0.2997, 0.4363], ["O", 0.0367, 0.311, 0.5717], ["O", 0.3395, 0.0509, 0.4851], ["Si", 0.2179, 0.8675, 0.3006], ["Si", 0.7428, 0.9784, 0.9186], ["O", 0.7973, 0.8548, 0.8924], ["O", 0.5679, 0.0966, 0.1244], ["O", 0.4312, 0.0846, 0.9584], ["O", 0.0493, 0.3758, 0.9205], ["Hf", 0.8115, 0.6021, 0.1791], ["O", 0.8352, 0.9309, 0.651], ["O", 0.7657, 0.8462, 0.4759], ["Hf", 0.5014, 0.9632, 0.2637], ["O", 0.0759, 0.0439, 0.571], ["O", 0.8471, 0.1578, 0.6383], ["Si", 0.8286, 0.8124, 0.5936], ["O", 0.9611, 0.5697, 0.2188], ["O", 0.7802, 0.4978, 0.7179], ["O", 0.486, 0.4619, 0.7691], ["O", 0.842, 0.358, 0.9708], ["O", 0.9784, 0.1737, 0.9644], ["O", 0.8492, 0.9856, 0.2187], ["Si", 0.8655, 0.7421, 0.9375], ["O", 0.961, 0.0488, 0.7776], ["O", 0.1383, 0.6594, 0.5897], ["O", 0.7535, 0.4593, 0.1411], ["O", 0.4547, 0.2769, 0.0489], ["O", 0.3124, 0.6181, 0.1306], ["Si", 0.7621, 0.6238, 0.7609], ["Si", 0.2952, 0.6271, 0.001], ["Si", 0.8429, 0.0452, 0.7191], ["Si", 0.4473, 0.3288, 0.5045], ["O", 0.685, 0.114, 0.3582], ["O", 0.1925, 0.4906, 0.7344], ["Hf", 0.2875, 0.1627, 0.371], ["Si", 0.3851, 0.9238, 0.4683], ["O", 0.1357, 0.9167, 0.393], ["Hf", 0.798, 0.9896, 0.361], ["O", 0.5123, 0.898, 0.4353], ["Hf", 0.0962, 0.0658, 0.8884], ["O", 0.205, 0.73, 0.9789], ["O", 0.2709, 0.1236, 0.214], ["O", 0.7424, 0.0514, 0.8037], ["Hf", 0.7927, 0.3398, 0.6709], ["O", 0.8398, 0.3797, 0.5221], ["O", 0.3691, 0.5552, 0.3213], ["Si", 0.0237, 0.6505, 0.5295], ["O", 0.5334, 0.658, 0.4049], ["O", 0.1364, 0.1744, 0.7758], ["O", 0.4702, 0.9191, 0.1144], ["O", 0.2266, 0.7324, 0.2963], ["O", 0.6179, 0.9633, 0.9571], ["O", 0.841, 0.2468, 0.1604], ["O", 0.47, 0.1159, 0.3243], ["Si", 0.5748, 0.1936, 0.3488], ["O", 0.01, 0.4308, 0.3853], ["O", 0.5715, 0.2782, 0.2413], ["O", 0.3409, 0.8446, 0.5639], ["Si", 0.5167, 0.3327, 0.7327], ["Si", 0.5196, 0.011, 0.0308], ["Hf", 0.1954, 0.3983, 0.8702], ["O", 0.8129, 0.6987, 0.05], ["O", 0.1937, 0.0716, 0.0147], ["O", 0.1052, 0.6902, 0.7976], ["O", 0.7418, 0.6711, 0.3051], ["O", 0.4826, 0.4568, 0.4821], ["O", 0.4078, 0.6473, 0.9371], ["O", 0.9742, 0.5324, 0.5683], ["O", 0.3025, 0.6771, 0.7161], ["Si", 0.1811, 0.6253, 0.7105]]}, "run_times": ["r²SCAN and HSE06 on the channel's crystal in our DFT code (8 atoms): 59 s on 16 vCPUs (AMD EPYC).", "melt, quench and vibrations of the glass with PET-MAD, 6 runs (111 atoms): 2,100 to 2,562 s each on 4 vCPUs (AMD EPYC).", "r²SCAN relaxation of the glass in our DFT code, 6 runs (111 atoms): 136 to 384 s each on 16 vCPUs (AMD EPYC, Intel Xeon).", "levels of the glass in our DFT code, once with HSE06 and twice with dielectric-dependent PBE0, 6 runs (111 atoms): 381 to 595 s each on 16 vCPUs (AMD EPYC, Intel Xeon).", "melt and quench of the insulator on the channel with PET-MAD, 10 runs (292 atoms): 833 to 1,866 s each on 16 vCPUs (AMD EPYC, Intel Xeon).", "r²SCAN relaxation of the stack in our DFT code, 10 runs (292 atoms): 406 to 2,003 s each on 16 vCPUs (AMD EPYC, Intel Xeon)."]}